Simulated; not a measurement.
{"formula": "Cs2K2HgAs2", "space_group": "R-3m", "property": "refractive index and optical absorption", "method": {"name": "r²SCAN+rVV10 by independent particles, moved to HSE06's gap, without excitons, local fields, phonons or spin–orbit coupling", "program": "dft", "known_error": "In our tests on 54 crystals with direct gaps over 1.2 eV, it missed the refractive index measured below the gap by 3% on average, while Abbe numbers were about a quarter too high, and absorption near the edge was often only half the measured."}, "notes": ["If p, d or f levels of Hg form a band edge, spin–orbit coupling mixes them, which can brighten a weak or forbidden transition, though not one that parity forbids, and can shrink the spread between polarisations.", "The onsets share the error of HSE06's gap. In our tests on 150 semiconductors to which it gave 1 to 4 eV, HSE06 missed the measured gap by 0.3 eV on average, and was up to about 1 eV too narrow in ionic ones.", "The remaining notes are on the crystal's structure and ground state.", "Without spin–orbit coupling, a narrow gap in r²SCAN+rVV10 of a compound of Sb, Te, Hg or Tl can be too wide as well as too narrow."], "caution": "Some of these results are doubtful; see the notes after them.", "values": {"refractive_index_at_long_wavelengths": 2.38, "electronic_permittivity": 5.66, "refractive_index_at_589_nm": 3.09, "refractive_index_at_589_nm_by_polarisation": {"across c": 2.5, "along c": 4.01}, "birefringence_at_long_wavelengths": 0.683, "birefringence_at_589_nm": 1.51, "abbe_number": null, "onset_of_direct_absorption_at_1_per_μm_eV": 1.98, "onset_above_band_gap_eV": 0.68, "onset_of_direct_absorption_at_10_per_μm_eV": 2.28, "direct_absorption_at_589_nm_per_μm": 2.3, "efficiency_of_an_ideal_solar_cell_0.5_μm_thick_by_direct_absorption_percent": 15.9}, "structure": {"cell": {"a": 5.83, "c": 29.965}, "sites": [["Cs", "6c", 0, 0, 0.2045], ["K", "6c", 0, 0, 0.3821], ["Hg", "3a", 0, 0, 0], ["As", "6c", 0, 0, 0.0827]], "relaxed_in": "r²SCAN+rVV10", "starting_structure": "a calculated one from the Open Quantum Materials Database"}, "ground_state": {"method": "r²SCAN+rVV10", "program": "dft", "energy_above_hull_meV_per_atom": 12, "magnetic_order": "none"}, "notes_on_the_results": {"notes": ["Every transition is moved up by 0.39 eV, which makes the least direct gap 1.49 eV, as in HSE06. The band gap in HSE06 is 1.30 eV, and without phonons nothing is absorbed between the two.", "The transition across r²SCAN+rVV10's least direct gap, at Γ, is forbidden or nearly so: its Kane energy 2|p|²/m is under 0.01 eV. The first transition at that point whose mean Kane energy is 1 eV or more lies 0.80 eV higher.", "Direct absorption that is under 1 per μm, but can still matter in a thick piece, begins at the least direct gap of 1.49 eV.", "Some polarisation reaches 1 per μm at 1.89 eV, and at 2.02 eV all of them do, a spread of 0.13 eV. By axis, it is first reached at 1.89 eV across c and 2.02 eV along c.", "Up to 8 eV, the mean ε₂, smoothed by 0.1 eV, has peaks of 7.3 at 2.5 eV, 6.3 at 3.3 eV, 12 at 4.3 eV and 3.6 at 6.0 eV.", "Light of 589 nm lies above the direct gap, so the index there is the real part of a complex one, which we haven't tested and which can change fast with the wavelength. The mean index rises by 0.0110 from 656 to 486 nm, for an Abbe number of 190.0, which doesn't count, since the crystal absorbs at or near those wavelengths.", "Sunlight (AM1.5G) offers 35.8 mA/cm² above the band gap of 1.30 eV, of which a film 500 nm thick on a mirror, with no reflection at its front, absorbs 17.5 by direct transitions. With only the radiative loss of a perfect absorber with that gap, a film's efficiency would be 15.9%.", "Spin–orbit coupling, which is left out, narrows the least direct gap by 0.09 eV, and may move the onsets by as much."]}, "run_times": {"this_property": ["HSE06 single point with band energies (7 atoms, 50 k-points, bands at 2 k-points): 34 s on 16 vCPUs (Intel Xeon).", "r²SCAN+rVV10 single point with independent-particle optics (7 atoms, 108 k-points, 93 bands, k·p interpolation between the k-points): 64 s on 4 vCPUs (Intel Xeon).", "r²SCAN+rVV10 single point with independent-particle optics (7 atoms, 108 k-points, 1 k-point for the optics, 14 empty bands): 29 s on 4 vCPUs (Intel Xeon).", "Together these used 15 vCPU-minutes."]}}